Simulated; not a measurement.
{"formula": "BaSn3", "space_group": "P6_3/mmc", "property": "orbital make-up of the electronic states", "method": {"name": "r²SCAN, with Löwdin's projections of the states", "program": "our DFT code", "known_error": "In our tests on 61 crystals, our DFT code and VASP agreed within 0.05 eV on a centre and 1 point on a share nine times in ten, but another choice of orbitals often changes a share by 10 to 60% of itself, and typically moves a centre by 0.1 eV, or by 0.3 for an early metal's d and 0.7 for a metal's p."}, "notes": ["Our DFT code projects the states on free atoms' orbitals, made orthogonal by Löwdin's method, and our own script averages over energy, so counts and shares are approximate.", "A shell's centre is the mean energy of the middle 80% of its filled states, over all its element's atoms, and its marks are the means around their 10% and 90% points. Its count includes its share of the bonds, so a formally empty shell has one too.", "Energies are from the Fermi level, and states are counted down to −17 eV. A shell may have gaps between its marks, so its centre is a mean and needn't be a level. Weight in a distant band can pull a mark far out, and the centre too.", "Densities of states are of both spins, and are converged to about 5%, except beside narrow peaks and in dips. Those at the Fermi level are averaged over about 0.1 eV, so beside a steep edge they take in its tail.", "The rest of the states lies in shells that aren't named, such as most elements' outer s, or in no orbital, as between the atoms. Most metals' empty p shells aren't projected on, so their neighbours' counts and shares take in part of that weight.", "The empty d shell of Ba is projected on for the shares, and not for the counts.", "The d shell of Ba is wide enough to take in part of the neighbours' states, so its weight at the Fermi level can be too high.", "These states are calculated without spin–orbit coupling, which would split Ba 5p and Sn 5p.", "The remaining notes are on the crystal's structure and ground state.", "r²SCAN puts grey tin, the reference for Sn, about 0.1 eV per atom too far below white tin, the metal (against the real difference in Mehl et al., arXiv:2010.07168). So a metal's formation energy can be about 0.1 eV too high for each Sn atom, as our fit to measured intermetallics also finds, with a wide scatter. That changes its energy above the hull only where elemental Sn is a competing phase."], "caution": "The crystal's structure or ground state is in some doubt; see the notes after the results.", "values": {"filled_shells": {"Ba 5p": {"electrons_per_atom": 6.0, "centre_eV": -14.19, "lower_mark_eV": -14.3, "upper_mark_eV": -14.0}, "Sn 5s": {"electrons_per_atom": 1.6, "centre_eV": -6.91, "lower_mark_eV": -10.1, "upper_mark_eV": -2.9}, "Sn 5p": {"electrons_per_atom": 2.8, "centre_eV": -2.79, "lower_mark_eV": -8.0, "upper_mark_eV": -0.6}}, "states_at_the_fermi_level_per_eV_per_atom": 0.4, "mean_states_per_eV_per_atom_in_ranges_from_the_fermi_level": {"−1.5 to 0 eV": 0.43, "−0.3 to 0 eV": 0.4, "0 to 0.3 eV": 0.49, "0 to 1.5 eV": 0.48}, "shares_at_the_fermi_level_percent": {"Sn 5p": 68, "Ba 5d": 19, "Sn 5s": 10, "the rest": 4}, "states_at_the_fermi_level_per_eV_per_atom_of_its_element": {"Ba 5d": 0.3, "Sn 5s": 0.052, "Sn 5p": 0.36}}, "structure": {"cell": {"a": 7.424, "c": 5.415}, "sites": [["Ba", "2c", "1/3", "2/3", 0.25], ["Sn", "6h", 0.8617, 0.7234, 0.25]], "relaxed_in": "r²SCAN", "starting_structure": "a measured one from the Crystallography Open Database"}, "ground_state": {"method": "r²SCAN", "program": "our DFT code", "energy_above_hull_meV_per_atom": 28, "magnetic_order": "none"}, "notes_on_the_results": {"notes": ["Within 1.5 eV of the Fermi level the density of states, per eV and atom and averaged over about 0.1 eV, is highest (0.62) at +1.45 eV. Within 1.5 eV of the Fermi level it is lowest (0.26) at −0.65 eV.", "The remaining notes are on the crystal's structure and ground state.", "Learned potentials relaxed some other structures of this formula and put them higher, and DFT didn't calculate them, so one may still be lower."]}, "run_times": {"this_property": ["Our DFT code, r²SCAN single point with density of states, 2 runs (8 atoms, 252 k-points, 1,200-point k-mesh for the density of states): 34 to 36 s each on 4 vCPUs (AMD EPYC).", "Of these, the runs added for the analysis of the shells (methods run: r²SCAN) used 2.3 vCPU-minutes.", "Of these, the runs added for the analysis of the Fermi level (methods run: r²SCAN) used 2.4 vCPU-minutes.", "A calculation may also rest on runs that weren't added for it."]}}